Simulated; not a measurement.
{"series": "Ions by the loss of F from ZrFₙ(NH2), in the gas", "what_changes": "the number of F ligands, n", "about": "These values are gathered from the members' own records, and the series may have further members that aren't given here. A pair of members is compared in the methods that have both. The methods disagree on it if two put it in opposite orders, each by more than any stated margin, and it's otherwise too close to tell if one is within that margin. Signs are counted likewise. A percentage is null where the mean size is within the margin. Agreement between methods doesn't show that they're right.", "quantities": [{"quantity": "the threshold at 0 K of dissociative attachment, with the electron on what is lost, in eV", "methods_and_checks": ["A threshold is the least energy that an electron has to bring for the parts at rest, with no barrier or resonance calculated, and a negative one means that the step gives out energy. Single points in PySCF, in a triple-zeta basis with diffuse functions (quadruple zeta for CCSD(T)), on ωB97X-D3(BJ) structures, with a shared spin–orbit shift and, unless the value is vertical, zero-point energy. A member may never have been made. Each ion has the lowest form that any start reached. Other isomers weren't searched for, and may lie lower. Thresholds of attachment aren't checked against measurements."], "members": [{"member": "e⁻ + ZrF(NH2) → Zr(NH2) + F⁻", "note": "The methods disagree on the spin of Zr(NH2): the quartet is lower in PBE0-D3(BJ) and r²SCAN-D4, by up to 0.06 eV. The relaxed Zr(NH2) is taken as the doublet in every method. The singlet of ZrF(NH2) lies too close to its triplet to be sure of its spin. Its own record has more doubts.", "ωB97M-V": 3.25, "PBE0-D3(BJ)": 3.5, "r²SCAN-D4": 3.58, "B2GP-PLYP-D3(BJ)": 3.32, "CCSD(T)": 3.2}, {"member": "e⁻ + ZrF2(NH2) → ZrF(NH2) + F⁻", "note": "The singlet of ZrF(NH2) lies too close to its triplet to be sure of its spin.", "ωB97M-V": 3.71, "PBE0-D3(BJ)": 3.65, "r²SCAN-D4": 3.72, "B2GP-PLYP-D3(BJ)": 3.68, "CCSD(T)": 3.73}, {"member": "e⁻ + ZrF3(NH2) → ZrF2(NH2) + F⁻", "ωB97M-V": 3.34, "PBE0-D3(BJ)": 3.3, "r²SCAN-D4": 3.35, "B2GP-PLYP-D3(BJ)": 3.31, "CCSD(T)": 3.35}], "agreement": {"margin": 0.05, "all methods": {"on_each_member's_sign": {"agree": 3, "disagree": 0}, "on_each_pair's_order": {"agree": 2, "disagree": 1}}, "PBE0-D3(BJ) against ωB97M-V": {"on_each_member's_sign": {"agree": 3, "disagree": 0}, "on_each_pair's_order": {"agree": 2, "disagree": 1}, "mean_difference": 0.05, "mean_absolute_difference_as_percent_of_the_mean_size": 3.4, "mean_absolute_difference_in_changes_between_members_as_percent_of_their_mean_size": 67.4}, "r²SCAN-D4 against ωB97M-V": {"on_each_member's_sign": {"agree": 3, "disagree": 0}, "on_each_pair's_order": {"agree": 2, "disagree": 1}, "mean_difference": 0.117, "mean_absolute_difference_as_percent_of_the_mean_size": 3.4, "mean_absolute_difference_in_changes_between_members_as_percent_of_their_mean_size": 69.6}, "B2GP-PLYP-D3(BJ) against ωB97M-V": {"on_each_member's_sign": {"agree": 3, "disagree": 0}, "on_each_pair's_order": {"agree": 2, "disagree": 0, "too_close_to_tell": 1}, "mean_difference": 0.00333, "mean_absolute_difference_as_percent_of_the_mean_size": 1.3, "mean_absolute_difference_in_changes_between_members_as_percent_of_their_mean_size": 21.7}, "CCSD(T) against ωB97M-V": {"on_each_member's_sign": {"agree": 3, "disagree": 0}, "on_each_pair's_order": {"agree": 3, "disagree": 0}, "mean_difference": -0.00667, "mean_absolute_difference_as_percent_of_the_mean_size": 0.8, "mean_absolute_difference_in_changes_between_members_as_percent_of_their_mean_size": 15.2}}}, {"quantity": "the threshold at 0 K of dissociative ionisation, in eV", "methods_and_checks": ["A threshold is the least energy that an electron has to bring for the parts at rest, with no barrier or resonance calculated, and a negative one means that the step gives out energy. Single points in PySCF, in a triple-zeta basis with diffuse functions (quadruple zeta for CCSD(T)), on ωB97X-D3(BJ) structures, with a shared spin–orbit shift and, unless the value is vertical, zero-point energy. A member may never have been made. Each ion has the lowest form that any start reached. Other isomers weren't searched for, and may lie lower. The check that follows covers only the members that are marked as within it. On 16 measured thresholds of dissociative ionisation (of halomethanes, three hydrides and three carbonyls), ωB97M-V is off by a mean of 0.25 eV (2.1%), which passes the limit of 3% that was set beforehand, as do its trends."], "members": [{"member": "e⁻ + ZrF(NH2) → Zr(NH2)⁺ + F + 2 e⁻", "note": "The singlet of ZrF(NH2) lies too close to its triplet to be sure of its spin.", "ωB97M-V": 12.65, "PBE0-D3(BJ)": 12.61, "r²SCAN-D4": 12.74, "B2GP-PLYP-D3(BJ)": 12.68, "CCSD(T)": 12.77}, {"member": "e⁻ + ZrF2(NH2) → ZrF(NH2)⁺ + F + 2 e⁻", "ωB97M-V": 13.46, "PBE0-D3(BJ)": 13.36, "r²SCAN-D4": 13.47, "B2GP-PLYP-D3(BJ)": 13.51, "CCSD(T)": 13.58}, {"member": "e⁻ + ZrF3(NH2) → ZrF2(NH2)⁺ + F + 2 e⁻", "ωB97M-V": 13.72, "PBE0-D3(BJ)": 13.58, "r²SCAN-D4": 13.68, "B2GP-PLYP-D3(BJ)": 13.74, "CCSD(T)": 13.8}], "agreement": {"margin": 0.05, "all methods": {"on_each_member's_sign": {"agree": 3, "disagree": 0}, "on_each_pair's_order": {"agree": 3, "disagree": 0}}, "PBE0-D3(BJ) against ωB97M-V": {"on_each_member's_sign": {"agree": 3, "disagree": 0}, "on_each_pair's_order": {"agree": 3, "disagree": 0}, "mean_difference": -0.0933, "mean_absolute_difference_as_percent_of_the_mean_size": 0.7, "mean_absolute_difference_in_changes_between_members_as_percent_of_their_mean_size": 9.3}, "r²SCAN-D4 against ωB97M-V": {"on_each_member's_sign": {"agree": 3, "disagree": 0}, "on_each_pair's_order": {"agree": 3, "disagree": 0}, "mean_difference": 0.02, "mean_absolute_difference_as_percent_of_the_mean_size": 0.4, "mean_absolute_difference_in_changes_between_members_as_percent_of_their_mean_size": 12.1}, "B2GP-PLYP-D3(BJ) against ωB97M-V": {"on_each_member's_sign": {"agree": 3, "disagree": 0}, "on_each_pair's_order": {"agree": 3, "disagree": 0}, "mean_difference": 0.0333, "mean_absolute_difference_as_percent_of_the_mean_size": 0.3, "mean_absolute_difference_in_changes_between_members_as_percent_of_their_mean_size": 2.8}, "CCSD(T) against ωB97M-V": {"on_each_member's_sign": {"agree": 3, "disagree": 0}, "on_each_pair's_order": {"agree": 3, "disagree": 0}, "mean_difference": 0.107, "mean_absolute_difference_as_percent_of_the_mean_size": 0.8, "mean_absolute_difference_in_changes_between_members_as_percent_of_their_mean_size": 3.7}}}, {"quantity": "the threshold at 0 K of dissociative attachment, with the electron on what remains, in eV", "methods_and_checks": ["A threshold is the least energy that an electron has to bring for the parts at rest, with no barrier or resonance calculated, and a negative one means that the step gives out energy. Single points in PySCF, in a triple-zeta basis with diffuse functions (quadruple zeta for CCSD(T)), on ωB97X-D3(BJ) structures, with a shared spin–orbit shift and, unless the value is vertical, zero-point energy. A member may never have been made. Each ion has the lowest form that any start reached. Other isomers weren't searched for, and may lie lower. Thresholds of attachment aren't checked against measurements."], "members": [{"member": "e⁻ + ZrF(NH2) → Zr(NH2)⁻ + F", "note": "The singlet of ZrF(NH2) lies too close to its triplet to be sure of its spin. In the reference determinant of B2GP-PLYP-D3(BJ), Zr(NH2)⁻ is a mixture of spins (⟨S²⟩ is 2.16, against 2.00 for a pure triplet), which makes B2GP-PLYP-D3(BJ) less sure.", "ωB97M-V": 6.16, "PBE0-D3(BJ)": 6.14, "r²SCAN-D4": 6.29, "B2GP-PLYP-D3(BJ)": 6.28, "CCSD(T)": 6.09}, {"member": "e⁻ + ZrF2(NH2) → ZrF(NH2)⁻ + F", "ωB97M-V": 6.22, "PBE0-D3(BJ)": 6.22, "r²SCAN-D4": 6.44, "B2GP-PLYP-D3(BJ)": 6.26, "CCSD(T)": 6.14}, {"member": "e⁻ + ZrF3(NH2) → ZrF2(NH2)⁻ + F", "ωB97M-V": 6.07, "PBE0-D3(BJ)": 6.0, "r²SCAN-D4": 6.19, "B2GP-PLYP-D3(BJ)": 6.02, "CCSD(T)": 5.94}], "agreement": {"margin": 0.05, "all methods": {"on_each_member's_sign": {"agree": 3, "disagree": 0}, "on_each_pair's_order": {"agree": 2, "disagree": 0, "too_close_to_tell": 1}}, "PBE0-D3(BJ) against ωB97M-V": {"on_each_member's_sign": {"agree": 3, "disagree": 0}, "on_each_pair's_order": {"agree": 3, "disagree": 0}, "mean_difference": -0.03, "mean_absolute_difference_as_percent_of_the_mean_size": 0.5, "mean_absolute_difference_in_changes_between_members_as_percent_of_their_mean_size": 46.7}, "r²SCAN-D4 against ωB97M-V": {"on_each_member's_sign": {"agree": 3, "disagree": 0}, "on_each_pair's_order": {"agree": 3, "disagree": 0}, "mean_difference": 0.157, "mean_absolute_difference_as_percent_of_the_mean_size": 2.5, "mean_absolute_difference_in_changes_between_members_as_percent_of_their_mean_size": 66.7}, "B2GP-PLYP-D3(BJ) against ωB97M-V": {"on_each_member's_sign": {"agree": 3, "disagree": 0}, "on_each_pair's_order": {"agree": 2, "disagree": 0, "too_close_to_tell": 1}, "mean_difference": 0.0367, "mean_absolute_difference_as_percent_of_the_mean_size": 1.1, "mean_absolute_difference_in_changes_between_members_as_percent_of_their_mean_size": 113.3}, "CCSD(T) against ωB97M-V": {"on_each_member's_sign": {"agree": 3, "disagree": 0}, "on_each_pair's_order": {"agree": 2, "disagree": 0, "too_close_to_tell": 1}, "mean_difference": -0.0933, "mean_absolute_difference_as_percent_of_the_mean_size": 1.5, "mean_absolute_difference_in_changes_between_members_as_percent_of_their_mean_size": 40.0}}}]}